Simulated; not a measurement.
{"formula": "Sn5As4S", "space_group": "I4/mmm", "property": "relaxed structure and formation energy", "method": {"name": "r²SCAN", "program": "dft", "known_error": "On compounds other than oxides and halides in our tests, it missed measured formation enthalpies by 0.06 eV per atom and volumes by 1.6% on average. Its competing phases and elements may have used any of our builds. Put on one zero, their energies agreed within 0.13 meV per atom in nine of ten, but about one magnetic run in fifty ended in another state."}, "notes": ["A learned potential took the relaxation's first steps, and DFT finished it. No distortion of lower symmetry was looked for, except any that an order of spins or orbitals brings, so the crystal may be unstable against one.", "The values with spin–orbit coupling rest on a further run, with no atom moved. All the others leave it out.", "The hull is built from a list of measured and predicted phases of these elements, in the same method. Most of those were relaxed by a learned potential and then loosely by DFT, which in a few left the potential's cell as it was.", "The states at the Fermi level are averaged over about 0.1 eV.", "A label such as Sn1 counts that element's sites, in the structure's order.", "Our list of phases has no other structure of this formula, so none was compared."], "structure": {"cell": {"a": 4.062, "c": 28.93}, "sites": [["Sn", "2a", 0, 0, 0], ["Sn", "4e", 0, 0, 0.1998], ["Sn", "4e", 0, 0, 0.3989], ["As", "4e", 0, 0, 0.0996], ["As", "4e", 0, 0, 0.2999], ["S", "2b", 0, 0, 0.5]], "relaxed_in": "r²SCAN", "before_relaxation": {"source": "a calculated one from the Alexandria database", "space_group": "I4/mmm", "cell": {"a": 4.089, "c": 29.256}, "sites": [["Sn", "2a", 0, 0, 0], ["Sn", "4e", 0, 0, 0.1997], ["Sn", "4e", 0, 0, 0.3993], ["As", "4e", 0, 0, 0.0998], ["As", "4e", 0, 0, 0.3], ["S", "2b", 0, 0, 0.5]]}}, "values": {"formation_energy_eV_per_atom": -0.107, "energy_above_hull_meV_per_atom": 52, "cohesive_energy_eV_per_atom": 3.18, "band_gap_eV": 0.0, "states_at_fermi_level_per_eV_per_atom": 0.39, "unenhanced_sommerfeld_coefficient_mJ_per_K2_per_mol_of_atoms": 0.92, "density_g_per_cm3": 6.44, "volume_Å3_per_atom": 23.86, "magnetic_order": "none", "formation_energy_with_spin_orbit_eV_per_atom": -0.101, "band_gap_with_spin_orbit_eV": 0.0, "states_at_fermi_level_with_spin_orbit_per_eV_per_atom": 0.39, "dimensions_of_bonding": 3, "is_polar": false, "nearest_neighbours_Å": {"Sn–As": 2.86, "Sn–S": 2.87}, "neighbours": {"Sn1": "4 S at 2.87 Å and 2 As at 2.88 Å [SnS₄As₂ octahedron]", "Sn2": "6 As (4 at 2.87 and 2 at 2.90 Å) [SnAs₆ octahedron]", "Sn3": "5 As (1 at 2.86 and 4 at 2.87 Å) and 1 S at 2.93 Å [SnAs₅S octahedron]", "As1": "6 Sn (4 at 2.87, 1 at 2.88 and 1 at 2.90 Å)", "As2": "6 Sn (1 at 2.86, 4 at 2.87 and 1 at 2.90 Å)", "S": "6 Sn (4 at 2.87 and 2 at 2.93 Å)"}, "lowest_mixture_of_other_formulas": [{"formula": "SnAs", "space_group": "C2/m", "share_of_atoms": 0.8, "formation_energy_eV_per_atom": -0.077, "structure_is_by_analogy": true}, {"formula": "SnS", "space_group": "Pnma", "share_of_atoms": 0.2, "formation_energy_eV_per_atom": -0.488, "structure_is_from": "the Materials Project"}], "energy_above_that_mixture_meV_per_atom": 52}, "notes_on_the_results": {"notes": ["Through its 2 As and 4 S, Sn1 shares edges with 12 Sn, and corners with 6 Sn (Sn–S/As–Sn 180°). Through its 6 As, Sn2 shares edges with 12 Sn, and corners with 6 Sn (Sn–As–Sn 180°). Through its 5 As and 1 S, Sn3 shares edges with 12 Sn, and corners with 6 Sn (Sn–As/S–Sn 178 to 180°).", "The formation energy is relative to grey Sn, black As (not its usual form) and orthorhombic S₈.", "The relaxed crystal is itself among the listed phases, one from Alexandria.", "No lower state came from starting with parallel or opposed spins."]}, "run_times": {"relaxation_and_ground_state": ["The learned potential PET-MAD, first guess at the structure, which DFT may not use (10 atoms): 11 s on 4 vCPUs (Intel Xeon).", "r²SCAN single point, 8 runs: from 8 s (10 atoms, 144 k-points, light settings) to 25 s (20 atoms, 72 k-points, spin-polarised, light settings) on 4 vCPUs, summing to 2.1 min.", "r²SCAN single point, 2 runs (20 atoms, 72 k-points, spin-polarised, light settings): 6 to 10 s each on 16 vCPUs.", "r²SCAN single point (20 atoms, 100 k-points, spin-polarised, light settings): 3 s on one H100 GPU.", "r²SCAN relaxation, 2 runs (10 atoms, 5 steps): 34 s (243 k-points) and 53 s (400 k-points) on 4 vCPUs (Intel Xeon).", "r²SCAN single point with band energies (10 atoms, 200 k-points, bands at 106 k-points): 18 s on 4 vCPUs (Intel Xeon 6975P-C).", "r²SCAN single point with density of states (10 atoms, 81 k-points, 648-point k-mesh for the density of states): 10 s on 4 vCPUs (AMD EPYC 9R45).", "r²SCAN+SOC single point with density of states (10 atoms, 81 k-points, 648-point k-mesh for the density of states): 14 s on 16 vCPUs (AMD EPYC).", "Together these used 25 vCPU-minutes and 3 s of an H100."]}}